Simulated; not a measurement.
{"formula": "CaLaPtCu", "space_group": "F-43m", "property": "Bader charges", "method": {"name": "r²SCAN, with Bader's analysis of the density", "program": "our DFT code", "known_error": "In our tests on over 100 crystals, our DFT code's and VASP's mean charges of an element differed by 0.01 e in the median, and by about 0.3 e at most, in perchlorates, where our DFT code's match a calculation with all the electrons."}, "notes": ["A Bader charge is not an oxidation state: in a salt it's usually smaller, and in an alloy it also counts how the atoms share the space.", "Our own script averages the atoms' charges, and gives any maximum of the density on a bond between two like atoms of a non-metal or metalloid to those atoms.", "Electrons between the atoms, as in an electride, count as an atom's unless the density has a maximum there.", "The values leave out spin–orbit coupling."], "structure": {"cell": {"a": 7.144}, "sites": [["Ca", "4a", 0, 0, 0], ["La", "4b", 0.5, 0.5, 0.5], ["Pt", "4c", 0.25, 0.25, 0.25], ["Cu", "4d", 0.75, 0.75, 0.75]], "relaxed_in": "r²SCAN", "starting_structure": "a calculated one from the Alexandria database"}, "values": {"mean_charges_e": {"Ca": 1.33, "La": 1.39, "Pt": -1.82, "Cu": -0.9}, "mean_basin_volumes_Å3": {"Ca": 13.7, "La": 22.1, "Pt": 32.1, "Cu": 23.3}}, "ground_state": {"method": "r²SCAN", "program": "our DFT code", "energy_above_hull_meV_per_atom": 92, "magnetic_order": "none"}, "notes_on_the_results": {"notes": ["The remaining notes are on the crystal's structure and ground state.", "Another structure of this formula, one from Alexandria in space group Amm2, lies 74 meV per atom below the crystal."]}, "run_times": {"this_property": ["Our DFT code, r²SCAN single point with Bader charges (4 atoms, 13×13×13 k-mesh): 23 s on 4 vCPUs (Intel Xeon)."]}}